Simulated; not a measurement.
{"formula": "Y2CuZn3Al4", "space_group": "P-4m2", "property": "orbital make-up of the electronic states", "method": {"name": "r²SCAN, with Löwdin's projections of the states", "program": "our DFT code", "known_error": "In our tests on 61 crystals, our DFT code and VASP agreed within 0.05 eV on a centre and 1 point on a share nine times in ten, but another choice of orbitals often changes a share by 10 to 60% of itself, and typically moves a centre by 0.1 eV, or by 0.3 for an early metal's d and 0.7 for a metal's p."}, "notes": ["Our DFT code projects the states on free atoms' orbitals, made orthogonal by Löwdin's method, and our own script averages over energy, so counts and shares are approximate.", "A shell's centre is the mean energy of the middle 80% of its filled states, over all its element's atoms, and its marks are the means around their 10% and 90% points. Its count includes its share of the bonds, so a formally empty shell has one too.", "In our tests against measurement (in arXiv:1505.05245 and arXiv:2007.11150), r²SCAN put the d states of Zn and Cd 1.6 to 3.2 eV too high.", "Energies are from the Fermi level, and states are counted down to −12 eV, or −17 for Y 4d, Zn 3d and Al 3p. A shell may have gaps between its marks, so its centre is a mean and needn't be a level. Weight in a distant band can pull a mark far out, and the centre too.", "Densities of states are of both spins, and are converged to about 5%, except beside narrow peaks and in dips. Those at the Fermi level are averaged over about 0.1 eV, so beside a steep edge they take in its tail.", "The rest of the states lies in shells that aren't named, such as most elements' outer s, or in no orbital, as between the atoms. Most metals' empty p shells aren't projected on, so their neighbours' counts and shares take in part of that weight.", "The d shell of Y is wide enough to take in part of the neighbours' states, so its weight in the filled states and at the Fermi level can be too high."], "values": {"filled_shells": {"Y 4d": {"electrons_per_atom": 2.4, "centre_eV": -2.09, "lower_mark_eV": -6.2, "upper_mark_eV": -0.3}, "Cu 3d": {"electrons_per_atom": 9.7, "centre_eV": -3.42, "lower_mark_eV": -4.0, "upper_mark_eV": -2.5}, "Zn 3d": {"electrons_per_atom": 9.9, "centre_eV": -7.79, "lower_mark_eV": -8.0, "upper_mark_eV": -7.5}, "Al 3p": {"electrons_per_atom": 2.8, "centre_eV": -3.02, "lower_mark_eV": -7.2, "upper_mark_eV": -0.7}}, "states_at_the_fermi_level_per_eV_per_atom": 0.32, "mean_states_per_eV_per_atom_in_ranges_from_the_fermi_level": {"−1.5 to 0 eV": 0.44, "−0.3 to 0 eV": 0.33, "0 to 0.3 eV": 0.31, "0 to 1.5 eV": 0.25}, "shares_at_the_fermi_level_percent": {"Y 4d": 44, "Al 3p": 34, "Cu 3d": 3, "Zn 3d": 1, "the rest": 18}, "states_at_the_fermi_level_per_eV_per_atom_of_its_element": {"Y 4d": 0.69, "Cu 3d": 0.094, "Zn 3d": 0.013, "Al 3p": 0.27}}, "structure": {"cell": {"a": 4.123, "c": 10.569}, "sites": [["Y", "2g", 0, 0.5, 0.2439], ["Cu", "1a", 0, 0, 0], ["Zn", "1b", 0.5, 0.5, 0], ["Zn", "2g", 0, 0.5, 0.6432], ["Al", "1c", 0.5, 0.5, 0.5], ["Al", "1d", 0, 0, 0.5], ["Al", "2g", 0, 0.5, 0.8732]], "relaxed_in": "r²SCAN", "starting_structure": "a calculated one from the Alexandria database"}, "ground_state": {"method": "r²SCAN", "program": "our DFT code", "energy_above_hull_meV_per_atom": 41, "magnetic_order": "none"}, "notes_on_the_results": {"notes": ["Within 1.5 eV of the Fermi level the density of states, per eV and atom and averaged over about 0.1 eV, is highest (0.54) at −1.10 eV. Within 1.5 eV of the Fermi level it is lowest (0.14) at +1.20 eV."]}, "run_times": {"this_property": ["Our DFT code, r²SCAN single point with density of states (10 atoms, 324 k-points, 1,792-point k-mesh for the density of states): 25 s on 16 vCPUs (AMD EPYC)."]}}